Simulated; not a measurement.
{"material": "ScAs on ZnSe(110)", "family": "semiconductors under one contact", "design": {"semiconductor": "ZnSe", "face": "(110)", "contact": "ScAs"}, "name": "ScAs on ZnSe(110)", "semiconductor": "ZnSe", "semiconductor_face": "(110)", "contact": "ScAs", "contact_structure": "rock salt", "contact_space_group": "Fm-3m", "spin": "none, so any magnetic order is left out", "terminating_element": null, "segregated_element": null, "method": "Periodic cells of alternating semiconductor and contact, each with two interfaces and its own orientation of the contact, which takes the strain. The learned potential PET-MAD chose each cell's endings and arrangement. Our DFT code then relaxed all but the semiconductor's middle in r²SCAN (PAW, 480 eV). A barrier joins r²SCAN's Fermi level to the bulk's HSE06 band edges through the electrostatic potential in that middle, with spin–orbit coupling in the valence edge. It and the interface energy are means of the cell's two interfaces. The interface energy is against the bulk semiconductor and the strained contact, whose strain energy is the learned potential's, at the chemical potentials given, which are in the middle of any range that is left free, and against the pure element for any added atoms. That with no reservoir has each cell at the potentials that favour it least, of those that the two crystals allow. A relaxation has settled once its forces are under 0.12 eV/Å and the next step promises under 0.03 eV, or once they are under 0.35 eV/Å and two steps have gained under 0.03 eV.", "check_against_measurements": {"summary": "The calculated electron barriers were compared with 84 published values, for cleanly laid metals and a few silicides on 16 semiconductors, and their difference between two semiconductors under one contact was 0.42 eV off (root mean square), or 0.38 eV without two partly finished cases. Diamond, SiC, GaN and ZnO were then set aside, as their barriers had been 0.6 to 1.2 eV off in separate checks of changing the contact, and on the other eleven it was 0.30 eV off, against 0.58 eV for predicting none, with barriers that were 0.16 eV too low on average, and nearly 0.4 eV on ZnS, ZnTe and CdTe. The difference between two contacts on one III–V crystal was worse than predicting none, and so was that between two nitrides or other such compounds on Si or Ge. On Ge, counting a later comparison, six of the seven contacts that were calculated under 0.35 eV measure 0.49 to 0.60. The ordered alloys, InAs, GaSb, AlSb, AlP, BP, BAs, BeTe, CdSe, the polar faces of CdS, compound contacts on any of these but Si and Ge, hole barriers, interface energies and the effect of changing the face are unchecked.", "properties": {"electron barrier": {"bar": "missed, with an error in a change of 0.42 eV, against a bar of 0.40 and 1.50 for predicting no change, once two partly finished cases are counted", "least_change_taken_as_resolved": "0.45 eV"}}, "failed": {"a barrier's change between two contacts on one III–V crystal": "an error in a change of 0.22 eV, against a bar of 0.40 and 0.17 for predicting no change", "a barrier's change between two nitrides or other such compounds on Si or Ge": "an error in a change of 0.36 eV, against a bar of 0.40 and 0.26 for predicting no change"}}, "notes": ["arsenic's chemical potential is against its layers as r²SCAN relaxed them, which lie much further apart than in grey arsenic", "every interface is clean and at 0 K; the search lets the outer 3 to 4 Å of each crystal mix, which for a reactive metal can take up most or all of the contact, as that may be only 11 Å thick", "the search is short and can miss the lowest arrangement, and the barriers have no image lowering or band bending", "the k-mesh is shifted to leave out the zone's centre, so states at a band's very edge aren't sampled; a negative barrier means that the Fermi level lies in the band, and its size is rough", "VASP supplied the band edges' small steps from the k-mesh to the true extrema, and the spin–orbit shift"], "caution": "Some of these results are doubtful; see the notes after them.", "electron_barrier_eV": 0.68, "hole_barrier_eV": 1.61, "hse06_band_gap_eV": 2.29, "interface_energy_J_per_m2": -0.0, "interface_energy_with_no_reservoir_J_per_m2": 1.23, "values_are": "means over the cells", "cells_without_a_result": 0, "barrier_standard_error_eV": 0.28, "barrier_standard_error_is": "from these cells' scatter", "chemical_potentials_against_the_elements_eV": {"Zn": -0.85, "Se": -0.85, "Sc": -1.61, "As": -1.61}, "cells": [{"contact_face": "(110)", "contact_strains_percent": [3.5, 3.5], "area_angstrom2": 45.4, "formula": "As12Sc14Se28Zn26", "electron_barrier_eV": 0.2, "hole_barrier_eV": 2.09, "interface_energy_J_per_m2": -0.1, "rough_electron_barriers_at_the_semiconductors_upper_and_lower_faces_from_the_field_in_its_middle_eV": [-0.32, 0.73], "k_mesh": [4, 4, 1], "largest_force_eV_per_angstrom": 0.06, "relaxation_settled": true, "thickest_mixed_layer_angstrom": 0.0, "contact_atoms": 26, "contact_atoms_over_3.6_angstrom_from_the_semiconductors": 18, "structure_from_the_learned_potential": {"lattice_angstrom": [[4.007, 5.667, 0.0], [-4.007, 5.667, 0.0], [-0.005, -0.026, 39.694]], "species": ["As", "As", "Sc", "Sc", "As", "As", "Sc", "Sc", "Se", "Se", "Zn", "Zn", "Zn", "Zn", "Se", "Se", "Se", "Se", "Zn", "Zn", "Zn", "Zn", "Se", "Se", "Se", "Se", "Zn", "Zn", "Se", "Se", "Zn", "Zn", "Se", "Se", "Zn", "Zn", "Se", "Se", "Zn", "Zn", "Se", "Se", "Zn", "Zn", "Se", "Se", "Zn", "Zn", "Se", "Se", "Zn", "Zn", "Se", "Se", "Zn", "Zn", "Zn", "Zn", "Se", "Se", "Se", "Se", "Sc", "Sc", "As", "As", "Sc", "Sc", "Sc", "Sc", "As", "As", "Sc", "Sc", "As", "As", "Sc", "Sc", "As", "As"], "cartesian_positions_angstrom": [[2.002, 7.42, -18.048], [-2.005, 7.42, -18.048], [-2.002, 4.602, -18.018], [2.005, 4.602, -18.018], [-0.001, 4.537, -16.216], [-0.001, 10.204, -16.216], [-0.003, 1.76, -16.199], [-0.003, 7.428, -16.199], [-2.006, 7.136, -14.124], [2.001, 7.136, -14.124], [0.001, 11.116, -14.012], [0.001, 5.448, -14.012], [2.006, 8.471, -12.067], [-2.002, 8.472, -12.067], [0.001, 9.887, -11.967], [0.001, 4.22, -11.967], [2.005, 7.084, -10.038], [-2.003, 7.085, -10.039], [0.002, 11.344, -9.984], [0.002, 5.677, -9.984], [2.005, 8.496, -8.013], [-2.002, 8.496, -8.013], [0.001, 9.912, -8.011], [0.0, 4.245, -8.011], [-2.004, 7.084, -6.011], [2.004, 7.084, -6.011], [0.0, 0.0, -6.011], [0.0, 5.667, -6.011], [0.0, 9.918, -4.007], [0.0, 4.25, -4.007], [-2.004, 8.501, -4.007], [-2.004, 2.834, -4.007], [-2.004, 7.084, -2.004], [2.004, 7.084, -2.004], [0.0, 0.0, -2.004], [0.0, 5.667, -2.004], [0.0, 9.918, 0.0], [0.0, 4.25, 0.0], [-2.004, 8.501, 0.0], [-2.004, 2.834, 0.0], [-2.004, 7.084, 2.004], [2.004, 7.084, 2.004], [0.0, 0.0, 2.004], [0.0, 5.667, 2.004], [0.0, 9.918, 4.007], [0.0, 4.25, 4.007], [2.004, 2.834, 4.007], [-2.004, 2.834, 4.007], [-2.004, 7.084, 6.011], [2.004, 7.084, 6.011], [0.0, 0.0, 6.011], [0.0, 5.667, 6.011], [-0.0, 9.873, 7.996], [0.0, 4.206, 7.996], [2.005, 8.458, 8.013], [-2.002, 8.458, 8.013], [0.007, 5.589, 9.918], [0.006, 11.256, 9.918], [2.003, 7.157, 10.147], [-2.005, 7.156, 10.147], [-0.005, 4.518, 12.147], [-0.005, 10.185, 12.147], [-0.006, 7.408, 12.269], [-0.006, 1.741, 12.269], [-2.008, 7.4, 14.012], [1.999, 7.4, 14.012], [-2.006, 4.58, 14.106], [2.001, 4.58, 14.106], [-0.002, 1.728, 15.964], [-0.002, 7.395, 15.964], [-0.004, 4.562, 15.917], [-0.004, 10.229, 15.917], [2.001, 4.561, 17.87], [-2.006, 4.561, 17.87], [2.0, 7.395, 17.823], [-2.007, 7.395, 17.823], [-0.002, 1.727, 19.738], [-0.002, 7.394, 19.739], [-0.005, 4.558, 19.716], [-0.005, 10.226, 19.716]]}, "structure_relaxed_in_r2scan": {"lattice_angstrom": [[4.007, 5.667, 0.0], [-4.007, 5.667, 0.0], [-0.003, -0.03, 39.65]], "species": ["As", "As", "Sc", "Sc", "As", "As", "Sc", "Sc", "Se", "Se", "Zn", "Zn", "Zn", "Zn", "Se", "Se", "Se", "Se", "Zn", "Zn", "Zn", "Zn", "Se", "Se", "Se", "Se", "Zn", "Zn", "Se", "Se", "Zn", "Zn", "Se", "Se", "Zn", "Zn", "Se", "Se", "Zn", "Zn", "Se", "Se", "Zn", "Zn", "Se", "Se", "Zn", "Zn", "Se", "Se", "Zn", "Zn", "Se", "Se", "Zn", "Zn", "Zn", "Zn", "Se", "Se", "Se", "Se", "Sc", "Sc", "As", "As", "Sc", "Sc", "Sc", "Sc", "As", "As", "Sc", "Sc", "As", "As", "Sc", "Sc", "As", "As"], "cartesian_positions_angstrom": [[2.003, 7.428, -18.039], [-2.004, 7.428, -18.039], [-2.004, 4.605, -18.014], [2.003, 4.605, -18.014], [-0.0, 4.539, -16.201], [-0.0, 10.206, -16.201], [-0.001, 1.778, -16.244], [-0.001, 7.445, -16.244], [-2.004, 7.124, -14.108], [2.003, 7.124, -14.108], [0.0, 11.127, -14.005], [0.0, 5.46, -14.005], [2.005, 8.468, -12.092], [-2.003, 8.468, -12.092], [0.001, 9.884, -11.953], [0.001, 4.217, -11.953], [2.004, 7.085, -10.027], [-2.003, 7.085, -10.028], [0.001, 11.344, -9.999], [0.001, 5.677, -9.999], [2.004, 8.496, -8.035], [-2.003, 8.496, -8.035], [0.0, 9.915, -7.997], [0.0, 4.248, -7.997], [-2.004, 7.084, -6.011], [2.004, 7.084, -6.011], [0.0, 0.0, -6.011], [0.0, 5.667, -6.011], [0.0, 9.918, -4.007], [0.0, 4.25, -4.007], [-2.004, 8.501, -4.007], [-2.004, 2.834, -4.007], [-2.004, 7.084, -2.004], [2.004, 7.084, -2.004], [0.0, 0.0, -2.004], [0.0, 5.667, -2.004], [0.0, 9.918, 0.0], [0.0, 4.25, 0.0], [-2.004, 8.501, 0.0], [-2.004, 2.834, 0.0], [-2.004, 7.084, 2.004], [2.004, 7.084, 2.004], [0.0, 0.0, 2.004], [0.0, 5.667, 2.004], [0.0, 9.918, 4.007], [0.0, 4.25, 4.007], [2.004, 2.834, 4.007], [-2.004, 2.834, 4.007], [-2.004, 7.084, 6.011], [2.004, 7.084, 6.011], [0.0, 0.0, 6.011], [0.0, 5.667, 6.011], [0.0, 9.876, 7.979], [0.0, 4.209, 7.979], [2.004, 8.451, 8.056], [-2.004, 8.451, 8.056], [0.0, 5.587, 9.932], [0.0, 11.254, 9.932], [2.003, 7.134, 10.114], [-2.005, 7.134, 10.114], [-0.002, 4.521, 12.134], [-0.002, 10.188, 12.134], [-0.003, 7.42, 12.3], [-0.003, 1.753, 12.3], [-2.007, 7.406, 14.03], [2.0, 7.406, 14.03], [-2.006, 4.578, 14.098], [2.001, 4.578, 14.098], [-0.003, 1.735, 15.952], [-0.003, 7.402, 15.952], [-0.003, 4.568, 15.903], [-0.003, 10.235, 15.903], [2.001, 4.565, 17.844], [-2.006, 4.565, 17.844], [2.0, 7.398, 17.824], [-2.007, 7.398, 17.824], [-0.004, 1.731, 19.687], [-0.004, 7.398, 19.687], [-0.003, 4.564, 19.701], [-0.003, 10.231, 19.701]]}}, {"contact_face": "(111)", "contact_strains_percent": [5.6, -5.3], "area_angstrom2": 90.8, "formula": "As28Sc35Se59Zn50", "electron_barrier_eV": 1.19, "hole_barrier_eV": 1.1, "interface_energy_J_per_m2": -0.17, "rough_electron_barriers_at_the_semiconductors_upper_and_lower_faces_from_the_field_in_its_middle_eV": [0.88, 1.49], "k_mesh": [4, 2, 1], "largest_force_eV_per_angstrom": 0.031, "relaxation_settled": true, "thickest_mixed_layer_angstrom": 0.0, "contact_atoms": 63, "contact_atoms_over_3.6_angstrom_from_the_semiconductors": 49, "structure_from_the_learned_potential": {"lattice_angstrom": [[4.007, 5.667, 0.0], [-12.022, 5.667, 0.0], [-3.146, -1.181, 43.556]], "species": ["Sc", "Sc", "Sc", "Sc", "Sc", "Sc", "Sc", "As", "As", "As", "As", "As", "As", "As", "Sc", "Sc", "Sc", "Sc", "Sc", "Sc", "Sc", "Se", "Se", "Se", "Se", "Se", "Se", "Zn", "Se", "Se", "Se", "Se", "Zn", "Zn", "Zn", "Zn", "Zn", "Zn", "Zn", "Zn", "Se", "Se", "Se", "Se", "Se", "Se", "Se", "Se", "Zn", "Zn", "Zn", "Zn", "Se", "Se", "Se", "Se", "Zn", "Zn", "Zn", "Zn", "Se", "Se", "Se", "Se", "Zn", "Zn", "Zn", "Zn", "Se", "Se", "Se", "Se", "Zn", "Zn", "Zn", "Zn", "Se", "Se", "Se", "Se", "Zn", "Zn", "Zn", "Zn", "Se", "Se", "Se", "Se", "Zn", "Zn", "Zn", "Zn", "Se", "Se", "Se", "Se", "Zn", "Zn", "Zn", "Zn", "Se", "Se", "Se", "Se", "Zn", "Zn", "Zn", "Zn", "Zn", "Zn", "Zn", "Zn", "Se", "Se", "Se", "Se", "Se", "Zn", "Se", "Zn", "Se", "Zn", "Zn", "Zn", "Se", "Se", "Se", "Se", "Se", "Se", "Sc", "Sc", "Sc", "Sc", "Sc", "Sc", "Sc", "As", "As", "As", "As", "As", "As", "As", "Sc", "Sc", "Sc", "Sc", "Sc", "Sc", "Sc", "As", "As", "As", "As", "As", "As", "As", "Sc", "Sc", "Sc", "Sc", "Sc", "Sc", "Sc", "As", "As", "As", "As", "As", "As", "As"], "cartesian_positions_angstrom": [[-2.974, 9.071, -17.697], [-9.86, 5.879, -17.714], [-6.403, 7.504, -17.706], [-9.296, 9.934, -17.689], [-3.56, 5.063, -17.653], [-0.721, 2.643, -17.657], [-0.133, 6.646, -17.642], [-7.672, 5.619, -16.183], [-10.568, 8.034, -16.161], [-7.132, 9.648, -16.172], [-4.851, 3.14, -16.089], [2.029, 6.415, -16.114], [-1.449, 4.788, -16.063], [-4.318, 7.187, -16.074], [-4.965, 9.514, -14.613], [-5.623, 5.139, -14.495], [-8.5, 7.794, -14.544], [0.734, 4.505, -14.402], [-11.878, 6.141, -14.412], [-2.219, 6.926, -14.337], [-2.726, 2.858, -14.342], [-9.608, 5.89, -13.108], [0.002, 6.62, -13.032], [-0.527, 2.631, -13.035], [-3.002, 9.083, -12.989], [-9.02, 9.844, -12.998], [-3.625, 5.102, -12.784], [-6.188, 7.52, -12.597], [-1.98, 7.198, -10.086], [-6.002, 7.055, -10.124], [-10.043, 7.251, -10.071], [-1.998, 1.516, -10.058], [-3.868, 5.737, -10.146], [-8.111, 6.005, -9.605], [-0.007, 0.379, -9.557], [0.007, 6.032, -9.586], [-1.962, 8.46, -8.056], [-2.051, 2.834, -8.043], [-5.987, 8.482, -8.057], [-10.037, 8.506, -8.02], [-8.001, 4.222, -8.014], [-7.994, 9.882, -8.003], [-4.022, 4.301, -8.1], [-0.021, 4.236, -7.985], [-6.011, 7.084, -6.011], [-2.004, 7.084, -6.011], [-10.018, 7.084, -6.011], [-2.004, 1.417, -6.011], [-8.014, 5.667, -6.011], [-4.007, 5.667, -6.011], [-8.014, 11.334, -6.011], [0.0, 5.667, -6.011], [-8.014, 4.25, -4.007], [-4.007, 4.25, -4.007], [-8.014, 9.918, -4.007], [0.0, 4.25, -4.007], [-6.011, 8.501, -4.007], [-2.004, 8.501, -4.007], [-10.018, 8.501, -4.007], [-2.004, 2.834, -4.007], [-6.011, 7.084, -2.004], [-2.004, 7.084, -2.004], [-10.018, 7.084, -2.004], [-2.004, 1.417, -2.004], [-8.014, 5.667, -2.004], [-4.007, 5.667, -2.004], [0.0, 0.0, -2.004], [0.0, 5.667, -2.004], [-8.014, 4.25, 0.0], [-4.007, 4.25, 0.0], [-8.014, 9.918, 0.0], [0.0, 4.25, 0.0], [-6.011, 8.501, 0.0], [-2.004, 8.501, 0.0], [-10.018, 8.501, 0.0], [-2.004, 2.834, 0.0], [-6.011, 7.084, 2.004], [-2.004, 7.084, 2.004], [-10.018, 7.084, 2.004], [-2.004, 1.417, 2.004], [-8.014, 5.667, 2.004], [-4.007, 5.667, 2.004], [-8.014, 11.334, 2.004], [0.0, 5.667, 2.004], [-8.014, 4.25, 4.007], [-4.007, 4.25, 4.007], [-8.014, 9.918, 4.007], [0.0, 4.25, 4.007], [-6.011, 8.501, 4.007], [-2.004, 8.501, 4.007], [2.004, 2.834, 4.007], [-2.004, 2.834, 4.007], [-6.011, 7.084, 6.011], [-2.004, 7.084, 6.011], [-10.018, 7.084, 6.011], [-2.004, 1.417, 6.011], [-8.014, 5.667, 6.011], [-4.007, 5.667, 6.011], [-8.014, 11.334, 6.011], [0.0, 5.667, 6.011], [-3.994, 4.18, 7.946], [-8.01, 9.936, 7.985], [-8.011, 4.196, 8.002], [-0.006, 4.284, 8.062], [-10.019, 8.55, 7.965], [-1.982, 2.804, 8.046], [-1.98, 8.444, 8.076], [-6.032, 8.436, 8.079], [-7.874, 6.018, 9.524], [-4.167, 5.544, 9.922], [-8.055, 11.404, 9.966], [0.004, 5.742, 10.042], [-10.009, 7.075, 9.962], [-2.084, 7.015, 10.145], [-5.936, 7.149, 10.123], [-2.001, 1.5, 10.162], [-7.699, 9.693, 11.587], [-9.871, 8.834, 11.592], [-4.162, 4.347, 12.008], [-2.099, 3.18, 12.048], [0.093, 4.293, 12.1], [-1.539, 8.11, 12.252], [-7.261, 10.133, 13.827], [0.468, 4.963, 14.504], [-2.016, 7.37, 14.556], [-5.027, 9.823, 14.725], [-2.558, 3.287, 14.788], [-0.008, 0.88, 14.821], [-5.64, 5.836, 14.805], [-8.647, 8.286, 14.828], [-3.45, 5.498, 16.15], [-6.865, 3.977, 16.215], [-6.329, 7.898, 16.274], [-9.79, 6.277, 16.323], [-0.018, 7.272, 16.341], [2.814, 4.693, 16.442], [-0.655, 2.934, 16.518], [-4.159, 7.669, 17.831], [-1.329, 5.257, 17.849], [-4.768, 3.653, 17.868], [-7.651, 6.038, 17.904], [-7.067, 10.08, 17.928], [1.522, 2.78, 17.966], [-1.965, 1.16, 17.992], [-2.076, 7.385, 19.472], [-4.912, 9.799, 19.48], [-5.496, 5.801, 19.471], [-8.356, 8.187, 19.525], [-2.666, 3.378, 19.525], [0.747, 4.933, 19.541], [0.215, 0.892, 19.554], [-6.79, 3.883, 21.063], [-3.379, 5.513, 21.076], [-9.659, 6.299, 21.094], [-6.217, 7.925, 21.081], [-0.534, 3.067, 21.109], [2.911, 4.681, 21.101], [0.048, 7.126, 21.088], [-6.958, 10.087, 22.676], [-7.527, 6.024, 22.679], [-1.83, 1.176, 22.698], [1.619, 2.794, 22.69], [-4.688, 3.598, 22.691], [-1.257, 5.239, 22.696], [-4.092, 7.667, 22.682], [-4.818, 9.807, 24.253], [-5.394, 5.76, 24.267], [0.326, 0.913, 24.243], [-8.243, 8.195, 24.24], [-2.555, 3.342, 24.262], [0.886, 4.964, 24.252], [-1.98, 7.387, 24.275]]}, "structure_relaxed_in_r2scan": {"lattice_angstrom": [[4.007, 5.667, 0.0], [-12.022, 5.667, 0.0], [-3.101, -1.179, 43.562]], "species": ["Sc", "Sc", "Sc", "Sc", "Sc", "Sc", "Sc", "As", "As", "As", "As", "As", "As", "As", "Sc", "Sc", "Sc", "Sc", "Sc", "Sc", "Sc", "Se", "Se", "Se", "Se", "Se", "Se", "Zn", "Se", "Se", "Se", "Se", "Zn", "Zn", "Zn", "Zn", "Zn", "Zn", "Zn", "Zn", "Se", "Se", "Se", "Se", "Se", "Se", "Se", "Se", "Zn", "Zn", "Zn", "Zn", "Se", "Se", "Se", "Se", "Zn", "Zn", "Zn", "Zn", "Se", "Se", "Se", "Se", "Zn", "Zn", "Zn", "Zn", "Se", "Se", "Se", "Se", "Zn", "Zn", "Zn", "Zn", "Se", "Se", "Se", "Se", "Zn", "Zn", "Zn", "Zn", "Se", "Se", "Se", "Se", "Zn", "Zn", "Zn", "Zn", "Se", "Se", "Se", "Se", "Zn", "Zn", "Zn", "Zn", "Se", "Se", "Se", "Se", "Zn", "Zn", "Zn", "Zn", "Zn", "Zn", "Zn", "Zn", "Se", "Se", "Se", "Se", "Se", "Zn", "Se", "Zn", "Se", "Zn", "Zn", "Zn", "Se", "Se", "Se", "Se", "Se", "Se", "Sc", "Sc", "Sc", "Sc", "Sc", "Sc", "Sc", "As", "As", "As", "As", "As", "As", "As", "Sc", "Sc", "Sc", "Sc", "Sc", "Sc", "Sc", "As", "As", "As", "As", "As", "As", "As", "Sc", "Sc", "Sc", "Sc", "Sc", "Sc", "Sc", "As", "As", "As", "As", "As", "As", "As"], "cartesian_positions_angstrom": [[-2.992, 9.074, -17.695], [-9.879, 5.872, -17.711], [-6.423, 7.487, -17.695], [-9.317, 9.924, -17.681], [-3.573, 5.042, -17.642], [-0.736, 2.632, -17.647], [-0.145, 6.653, -17.637], [-7.689, 5.604, -16.191], [-10.567, 8.022, -16.169], [-7.138, 9.635, -16.177], [-4.857, 3.136, -16.104], [2.029, 6.408, -16.12], [-1.433, 4.776, -16.082], [-4.312, 7.178, -16.097], [-4.97, 9.483, -14.619], [-5.618, 5.161, -14.508], [-8.484, 7.792, -14.551], [0.733, 4.511, -14.405], [-11.869, 6.141, -14.425], [-2.219, 6.916, -14.351], [-2.731, 2.876, -14.344], [-9.591, 5.875, -13.131], [0.014, 6.628, -13.047], [-0.511, 2.627, -13.051], [-2.984, 9.083, -13.021], [-9.016, 9.846, -13.027], [-3.605, 5.098, -12.828], [-6.188, 7.532, -12.561], [-1.97, 7.203, -10.107], [-6.003, 7.049, -10.12], [-10.054, 7.251, -10.084], [-2.007, 1.52, -10.07], [-3.862, 5.755, -10.07], [-8.129, 5.999, -9.597], [-0.013, 0.384, -9.544], [0.009, 6.022, -9.571], [-1.97, 8.448, -8.067], [-2.052, 2.825, -8.051], [-5.993, 8.491, -8.056], [-10.041, 8.5, -8.03], [-8.001, 4.22, -8.004], [-8.002, 9.883, -7.995], [-4.025, 4.288, -8.078], [-0.024, 4.229, -7.972], [-6.011, 7.084, -6.011], [-2.004, 7.084, -6.011], [-10.018, 7.084, -6.011], [-2.004, 1.417, -6.011], [-8.014, 5.667, -6.011], [-4.007, 5.667, -6.011], [-8.014, 11.334, -6.011], [0.0, 5.667, -6.011], [-8.014, 4.25, -4.007], [-4.007, 4.25, -4.007], [-8.014, 9.918, -4.007], [0.0, 4.25, -4.007], [-6.011, 8.501, -4.007], [-2.004, 8.501, -4.007], [-10.018, 8.501, -4.007], [-2.004, 2.834, -4.007], [-6.011, 7.084, -2.004], [-2.004, 7.084, -2.004], [-10.018, 7.084, -2.004], [-2.004, 1.417, -2.004], [-8.014, 5.667, -2.004], [-4.007, 5.667, -2.004], [0.0, 0.0, -2.004], [0.0, 5.667, -2.004], [-8.014, 4.25, 0.0], [-4.007, 4.25, 0.0], [-8.014, 9.918, 0.0], [0.0, 4.25, 0.0], [-6.011, 8.501, 0.0], [-2.004, 8.501, 0.0], [-10.018, 8.501, 0.0], [-2.004, 2.834, 0.0], [-6.011, 7.084, 2.004], [-2.004, 7.084, 2.004], [-10.018, 7.084, 2.004], [-2.004, 1.417, 2.004], [-8.014, 5.667, 2.004], [-4.007, 5.667, 2.004], [-8.014, 11.334, 2.004], [0.0, 5.667, 2.004], [-8.014, 4.25, 4.007], [-4.007, 4.25, 4.007], [-8.014, 9.918, 4.007], [0.0, 4.25, 4.007], [-6.011, 8.501, 4.007], [-2.004, 8.501, 4.007], [2.004, 2.834, 4.007], [-2.004, 2.834, 4.007], [-6.011, 7.084, 6.011], [-2.004, 7.084, 6.011], [-10.018, 7.084, 6.011], [-2.004, 1.417, 6.011], [-8.014, 5.667, 6.011], [-4.007, 5.667, 6.011], [-8.014, 11.334, 6.011], [0.0, 5.667, 6.011], [-3.994, 4.179, 7.949], [-8.01, 9.937, 7.985], [-8.014, 4.196, 8.004], [-0.001, 4.286, 8.06], [-10.018, 8.549, 7.963], [-1.978, 2.806, 8.042], [-1.983, 8.444, 8.074], [-6.035, 8.435, 8.079], [-7.884, 6.018, 9.532], [-4.17, 5.545, 9.92], [-8.05, 11.394, 9.977], [0.002, 5.752, 10.032], [-10.016, 7.08, 9.963], [-2.086, 7.019, 10.136], [-5.937, 7.146, 10.12], [-1.995, 1.499, 10.156], [-7.692, 9.682, 11.593], [-9.872, 8.839, 11.601], [-4.16, 4.349, 12.009], [-2.1, 3.19, 12.002], [0.086, 4.302, 12.098], [-1.53, 8.102, 12.252], [-7.271, 10.139, 13.834], [0.443, 4.99, 14.472], [-2.01, 7.353, 14.561], [-5.045, 9.827, 14.726], [-2.582, 3.281, 14.805], [-0.037, 0.874, 14.84], [-5.659, 5.822, 14.808], [-8.674, 8.29, 14.825], [-3.46, 5.498, 16.158], [-6.882, 3.973, 16.225], [-6.338, 7.901, 16.247], [-9.81, 6.285, 16.321], [-0.031, 7.261, 16.355], [2.788, 4.678, 16.444], [-0.674, 2.945, 16.522], [-4.18, 7.668, 17.824], [-1.335, 5.254, 17.856], [-4.775, 3.649, 17.87], [-7.659, 6.037, 17.896], [-7.088, 10.08, 17.928], [1.506, 2.779, 17.969], [-1.966, 1.16, 17.992], [-2.084, 7.396, 19.473], [-4.919, 9.802, 19.479], [-5.504, 5.798, 19.479], [-8.361, 8.18, 19.528], [-2.677, 3.362, 19.547], [0.746, 4.94, 19.55], [0.207, 0.884, 19.568], [-6.791, 3.884, 21.059], [-3.372, 5.511, 21.069], [-9.656, 6.297, 21.087], [-6.213, 7.924, 21.069], [-0.53, 3.064, 21.108], [2.916, 4.677, 21.1], [0.046, 7.125, 21.09], [-6.952, 10.079, 22.692], [-7.52, 6.024, 22.691], [-1.825, 1.174, 22.71], [1.622, 2.788, 22.701], [-4.68, 3.604, 22.704], [-1.253, 5.23, 22.709], [-4.089, 7.658, 22.693], [-4.796, 9.8, 24.249], [-5.374, 5.76, 24.266], [0.344, 0.904, 24.246], [-8.23, 8.188, 24.241], [-2.534, 3.34, 24.267], [0.904, 4.957, 24.257], [-1.953, 7.384, 24.268]]}}, {"contact_face": "(110)", "contact_strains_percent": [3.5, 3.5], "area_angstrom2": 68.1, "formula": "As18Sc22Se41Zn37", "electron_barrier_eV": 0.64, "hole_barrier_eV": 1.65, "interface_energy_J_per_m2": 0.26, "rough_electron_barriers_at_the_semiconductors_upper_and_lower_faces_from_the_field_in_its_middle_eV": [0.27, 1.02], "k_mesh": [4, 4, 1], "largest_force_eV_per_angstrom": 0.095, "relaxation_settled": true, "thickest_mixed_layer_angstrom": 1.7, "contact_atoms": 40, "contact_atoms_over_3.6_angstrom_from_the_semiconductors": 24, "structure_from_the_learned_potential": {"lattice_angstrom": [[4.007, 5.667, 0.0], [-8.015, 5.667, 0.0], [2.57, -3.636, 40.37]], "species": ["Sc", "As", "Sc", "Sc", "As", "As", "Se", "As", "Se", "Sc", "Sc", "Sc", "Zn", "Se", "Zn", "Se", "Se", "Zn", "Se", "Zn", "Se", "Se", "Zn", "Zn", "Zn", "Zn", "Se", "Zn", "Se", "Se", "Se", "Se", "Se", "Zn", "Zn", "Zn", "Se", "Se", "Se", "Zn", "Zn", "Zn", "Se", "Se", "Se", "Zn", "Zn", "Zn", "Se", "Se", "Se", "Zn", "Zn", "Zn", "Se", "Se", "Se", "Zn", "Zn", "Zn", "Se", "Se", "Se", "Zn", "Zn", "Zn", "Se", "Se", "Se", "Zn", "Zn", "Zn", "Se", "Zn", "Se", "Se", "Zn", "Zn", "Zn", "Se", "Zn", "Zn", "Se", "Se", "Se", "Sc", "Se", "Zn", "Se", "As", "Sc", "As", "Sc", "Sc", "As", "As", "Sc", "As", "Sc", "Sc", "Sc", "Sc", "Sc", "As", "As", "As", "Sc", "Sc", "Sc", "As", "As", "As", "Sc", "Sc", "Sc", "As", "As", "As"], "cartesian_positions_angstrom": [[1.234, 4.767, -16.847], [-2.764, 7.58, -16.825], [-5.426, 6.606, -16.831], [-0.072, 8.538, -16.825], [-1.407, 3.794, -16.767], [3.916, 5.706, -16.744], [1.908, 2.83, -14.983], [0.607, 6.724, -14.938], [-4.769, 4.709, -14.92], [-2.028, 5.744, -14.862], [-3.424, 9.443, -14.843], [-0.764, 1.91, -14.78], [1.375, 4.877, -13.468], [-2.937, 7.524, -13.204], [-0.649, 8.3, -13.169], [-0.919, 4.006, -12.97], [3.655, 5.505, -12.848], [-2.782, 2.845, -11.781], [-5.972, 7.228, -10.254], [-7.923, 5.822, -10.188], [-1.992, 7.178, -10.026], [1.98, 7.088, -9.933], [-4.036, 6.06, -9.581], [-0.088, 5.964, -9.471], [-5.94, 8.411, -8.116], [-2.063, 8.523, -8.01], [-4.027, 9.986, -8.146], [-2.014, 2.862, -7.961], [-4.026, 4.244, -8.01], [0.038, 4.161, -7.958], [-2.004, 7.084, -6.011], [-6.011, 7.084, -6.011], [-2.004, 1.417, -6.011], [-4.007, 5.667, -6.011], [-8.014, 5.667, -6.011], [0.0, 5.667, -6.011], [-4.007, 4.25, -4.007], [-4.007, 9.918, -4.007], [0.0, 4.25, -4.007], [-2.004, 8.501, -4.007], [-6.011, 8.501, -4.007], [-2.004, 2.834, -4.007], [-2.004, 7.084, -2.004], [-6.011, 7.084, -2.004], [-2.004, 1.417, -2.004], [-4.007, 5.667, -2.004], [-8.014, 5.667, -2.004], [0.0, 5.667, -2.004], [-4.007, 4.25, 0.0], [-4.007, 9.918, 0.0], [0.0, 4.25, 0.0], [-2.004, 8.501, 0.0], [-6.011, 8.501, 0.0], [-2.004, 2.834, 0.0], [-2.004, 7.084, 2.004], [-6.011, 7.084, 2.004], [-2.004, 1.417, 2.004], [-4.007, 5.667, 2.004], [-8.014, 5.667, 2.004], [0.0, 5.667, 2.004], [-4.007, 4.25, 4.007], [-4.007, 9.918, 4.007], [0.0, 4.25, 4.007], [-2.004, 8.501, 4.007], [-6.011, 8.501, 4.007], [-2.004, 2.834, 4.007], [-2.004, 7.084, 6.011], [-6.011, 7.084, 6.011], [-2.004, 1.417, 6.011], [-4.007, 5.667, 6.011], [-8.014, 5.667, 6.011], [0.0, 5.667, 6.011], [-4.0, 4.042, 7.905], [2.045, 3.05, 7.83], [-0.059, 4.262, 8.04], [-3.931, 10.023, 8.094], [-2.085, 8.42, 8.106], [-1.938, 2.654, 8.107], [-3.951, 5.943, 9.222], [-5.838, 7.304, 9.81], [0.044, 0.327, 9.948], [0.037, 5.63, 10.062], [1.946, 7.128, 10.209], [-2.129, 7.03, 10.32], [-0.192, 4.068, 12.089], [-4.517, 6.784, 12.101], [-6.922, 5.628, 12.308], [1.914, 4.708, 13.03], [-3.556, 5.005, 13.917], [-4.784, 8.598, 13.953], [0.377, 2.015, 14.026], [1.793, 6.842, 14.064], [-0.697, 5.737, 14.166], [-2.225, 9.747, 14.279], [-1.509, 7.71, 15.862], [-0.182, 3.902, 15.93], [-2.865, 2.943, 15.968], [-6.895, 5.885, 15.992], [-4.196, 6.811, 15.995], [2.48, 4.916, 16.028], [0.486, 2.072, 17.912], [-0.866, 5.825, 17.876], [-2.176, 9.61, 17.894], [1.807, 6.784, 17.87], [-3.521, 4.886, 17.808], [-4.857, 8.672, 17.848], [-2.859, 3.01, 19.757], [-4.187, 6.769, 19.755], [2.483, 4.892, 19.772], [-1.522, 7.721, 19.748], [-6.858, 5.828, 19.764], [-0.193, 3.956, 19.76], [-2.182, 9.615, 21.684], [0.484, 2.05, 21.684], [-0.86, 5.838, 21.689], [-4.856, 8.669, 21.63], [1.814, 6.783, 21.649], [-3.526, 4.886, 21.649]]}, "structure_relaxed_in_r2scan": {"lattice_angstrom": [[4.007, 5.667, 0.0], [-8.015, 5.667, 0.0], [2.557, -3.631, 40.324]], "species": ["Sc", "As", "Sc", "Sc", "As", "As", "Se", "As", "Se", "Sc", "Sc", "Sc", "Zn", "Se", "Zn", "Se", "Se", "Zn", "Se", "Zn", "Se", "Se", "Zn", "Zn", "Zn", "Zn", "Se", "Zn", "Se", "Se", "Se", "Se", "Se", "Zn", "Zn", "Zn", "Se", "Se", "Se", "Zn", "Zn", "Zn", "Se", "Se", "Se", "Zn", "Zn", "Zn", "Se", "Se", "Se", "Zn", "Zn", "Zn", "Se", "Se", "Se", "Zn", "Zn", "Zn", "Se", "Se", "Se", "Zn", "Zn", "Zn", "Se", "Se", "Se", "Zn", "Zn", "Zn", "Se", "Zn", "Se", "Se", "Zn", "Zn", "Zn", "Se", "Zn", "Zn", "Se", "Se", "Se", "Sc", "Se", "Zn", "Se", "As", "Sc", "As", "Sc", "Sc", "As", "As", "Sc", "As", "Sc", "Sc", "Sc", "Sc", "Sc", "As", "As", "As", "Sc", "Sc", "Sc", "As", "As", "As", "Sc", "Sc", "Sc", "As", "As", "As"], "cartesian_positions_angstrom": [[1.252, 4.76, -16.818], [-2.748, 7.57, -16.801], [-5.432, 6.605, -16.821], [-0.054, 8.532, -16.801], [-1.398, 3.789, -16.742], [3.927, 5.702, -16.722], [1.927, 2.827, -14.966], [0.629, 6.716, -14.912], [-4.768, 4.711, -14.91], [-1.996, 5.743, -14.852], [-3.401, 9.42, -14.85], [-0.743, 1.924, -14.787], [1.393, 4.849, -13.451], [-2.927, 7.512, -13.176], [-0.667, 8.339, -13.194], [-0.895, 4.004, -12.928], [3.66, 5.486, -12.824], [-2.805, 2.874, -11.82], [-5.972, 7.226, -10.249], [-7.943, 5.827, -10.26], [-2.002, 7.171, -10.014], [1.966, 7.108, -9.956], [-4.043, 6.046, -9.582], [-0.083, 5.966, -9.466], [-5.934, 8.417, -8.138], [-2.084, 8.527, -8.028], [-4.029, 10.005, -8.141], [-2.02, 2.86, -7.99], [-4.038, 4.24, -7.987], [0.035, 4.159, -7.94], [-2.004, 7.084, -6.011], [-6.011, 7.084, -6.011], [-2.004, 1.417, -6.011], [-4.007, 5.667, -6.011], [-8.014, 5.667, -6.011], [0.0, 5.667, -6.011], [-4.007, 4.25, -4.007], [-4.007, 9.918, -4.007], [0.0, 4.25, -4.007], [-2.004, 8.501, -4.007], [-6.011, 8.501, -4.007], [-2.004, 2.834, -4.007], [-2.004, 7.084, -2.004], [-6.011, 7.084, -2.004], [-2.004, 1.417, -2.004], [-4.007, 5.667, -2.004], [-8.014, 5.667, -2.004], [0.0, 5.667, -2.004], [-4.007, 4.25, 0.0], [-4.007, 9.918, 0.0], [0.0, 4.25, 0.0], [-2.004, 8.501, 0.0], [-6.011, 8.501, 0.0], [-2.004, 2.834, 0.0], [-2.004, 7.084, 2.004], [-6.011, 7.084, 2.004], [-2.004, 1.417, 2.004], [-4.007, 5.667, 2.004], [-8.014, 5.667, 2.004], [0.0, 5.667, 2.004], [-4.007, 4.25, 4.007], [-4.007, 9.918, 4.007], [0.0, 4.25, 4.007], [-2.004, 8.501, 4.007], [-6.011, 8.501, 4.007], [-2.004, 2.834, 4.007], [-2.004, 7.084, 6.011], [-6.011, 7.084, 6.011], [-2.004, 1.417, 6.011], [-4.007, 5.667, 6.011], [-8.014, 5.667, 6.011], [0.0, 5.667, 6.011], [-3.988, 4.054, 7.902], [2.066, 3.049, 7.86], [-0.04, 4.259, 8.025], [-3.918, 10.037, 8.084], [-2.076, 8.421, 8.143], [-1.923, 2.654, 8.126], [-3.926, 5.951, 9.235], [-5.812, 7.296, 9.82], [0.076, 0.339, 9.978], [0.049, 5.604, 10.099], [1.959, 7.118, 10.194], [-2.093, 7.049, 10.286], [-0.222, 4.079, 12.076], [-4.535, 6.761, 12.198], [-6.931, 5.625, 12.314], [1.884, 4.701, 13.022], [-3.561, 4.975, 13.908], [-4.797, 8.618, 13.969], [0.355, 1.983, 14.082], [1.778, 6.841, 14.039], [-0.725, 5.746, 14.183], [-2.221, 9.732, 14.288], [-1.518, 7.709, 15.877], [-0.191, 3.901, 15.939], [-2.876, 2.948, 15.981], [-6.891, 5.878, 16.0], [-4.188, 6.805, 16.0], [2.476, 4.917, 16.037], [0.481, 2.068, 17.917], [-0.862, 5.822, 17.883], [-2.188, 9.614, 17.896], [1.809, 6.788, 17.861], [-3.528, 4.887, 17.808], [-4.865, 8.668, 17.841], [-2.866, 3.002, 19.744], [-4.193, 6.774, 19.75], [2.485, 4.894, 19.761], [-1.524, 7.72, 19.742], [-6.863, 5.829, 19.757], [-0.194, 3.956, 19.751], [-2.193, 9.613, 21.655], [0.483, 2.055, 21.658], [-0.855, 5.836, 21.658], [-4.864, 8.669, 21.621], [1.816, 6.783, 21.632], [-3.527, 4.889, 21.635]]}}], "notes_on_the_results": {"notes": ["in cells 1, 2 and 3 the two interfaces together are rich in the semiconductor's anions, as the search could choose among a face's endings and add atoms; a real contact with fewer to draw on could have another barrier", "at electron barriers under 0.22 eV the Fermi level is inside r²SCAN's own conduction band, whose electrons may hold the barrier up", "in 1 of its 3 cells the two crystals have mixed, so the interface isn't abrupt: the barrier there is that of the mixed layer found, and not of the contact's own crystal and face, and the interface energy includes the heat of that reaction, as far as this thin cell and short search let it go", "the search could add or remove atoms at the chemical potentials given, as if from a reservoir, and the interface energy includes what that gained; had the two crystals been their only source, with pure elements left over, the same cells would give 1.23 J/m², or less if those elements reacted in turn", "the calculated gap is 0.2 to 0.4 eV narrower than the measured one"]}, "run_times": ["structure search with the learned potential PET-MAD, 5 runs (80 to 176 atoms): 360 to 630 s each on 16 vCPUs (AMD EPYC, Intel Xeon).", "r²SCAN relaxation in our DFT code, 2 runs (80 to 118 atoms): 48 to 164 s each on 16 vCPUs (AMD EPYC).", "r²SCAN single point in our DFT code (80 atoms): 281 s on 16 vCPUs (AMD EPYC).", "r²SCAN relaxation in our DFT code (172 atoms): 117 s on 60 vCPUs (AMD EPYC).", "r²SCAN single point in our DFT code (172 atoms): 150 s on 60 vCPUs (AMD EPYC).", "r²SCAN single point in our DFT code (118 atoms): 234 s on 16 vCPUs (AMD EPYC)."]}